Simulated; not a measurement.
{"material": "amorphous Si₂₂Zr₁₈Zn₆Te₅₄ oxide", "family": "optical oxide films and glasses", "design": {"base": "Te", "second": "Si", "second_percent": 22, "third": "Zr", "third_percent": 18, "fourth": "Zn", "fourth_percent": 6}, "nominal_atomic_percent": {"O": 65.99, "Si": 7.48, "Te": 18.37, "Zn": 2.04, "Zr": 6.12}, "method": "The learned potential PET-MAD-S 1.6 cooled 6 melts of about 98 atoms (starting temperature 3100 to 4000 K) at 67 to 88 K/ps, with its pressure corrected to DFT's, to 45% of their starting temperature, and then to 300 K in a few ps. r²SCAN+rVV10 then relaxed each glass's atoms and volume at 0 K. Springs kept the hot anions from pairing. So fast a quench leaves more disorder than a real glass has, and the composition may really crystallise or unmix. VASP then calculated the cells in r²SCAN+rVV10 at one k-point, without spin. A cell counts as relaxed if no force is over 0.15 eV/Å. A learned potential proposes how the ions follow a strain or a field, and directions in which it slides are pinned. That can leave one cell's modulus a fifth too high. The moduli are Voigt's averages, an upper bound. Neighbours are counted within 1.32 times the cation's usual distance to its three nearest anions, and their means are over the cations. The mean bond length averages each kind of bond's median. The formation energy is from the elements' crystals and molecules, whose runs had their own cutoff and k-meshes, with no correction. The electrons' responses are plain r²SCAN's. The spectrum is of independent electrons on a finer mesh, with the empty bands raised by HSE06's shift. Tauc's line is fitted where α is 30,000 to 200,000 per cm, and no gap is given where it ends well below the cells' lowest transitions. The index is at 633 nm, from ε∞ in a finite field, with that spectrum's dispersion.", "check_against_measurements": {"summary": "Against measurements on dense films and bulk glasses of oxides and oxynitrides, this method's mean error, and its root-mean-square error in a change, were: density 1% low and 5% (45 cases); Young's modulus 18% low and 21% (29 cases); index 1% high and 3% (34 cases); dielectric constant κ 3% low and 37% (76 cases); Tauc gap 13% low and 23% (31 cases, and 1 with no value). Over amorphous materials of all sorts, they were 1% high and 2% for 50 bond lengths, and 1% high and 13% for 53 coordination numbers. No formation energy or thermal conductivity was compared.", "properties": {"density": {"bar": "met", "least_change_taken_as_resolved": "12%"}, "Young's modulus": {"bar": "missed, with an error in a change of 21% (23% among films), against a bar of 11% and 64% for predicting no change", "least_change_taken_as_resolved": "26%"}, "refractive index": {"bar": "missed, with an error in a change of 4.1% among films, against a bar of 3.5% and 19% for predicting no change", "least_change_taken_as_resolved": "7%"}, "dielectric constant κ": {"bar": "missed, with an error in a change of 37% (45% among films), against a bar of 15% and 90% for predicting no change", "least_change_taken_as_resolved": "57%"}, "Tauc gap": {"bar": "missed, with an error in a change of 23%, against a bar of 9% and 39% for predicting no change", "least_change_taken_as_resolved": "26%"}, "mean bond length": {"bar": "missed, with an error in a change of 2.7% among films, against a bar of 2% and 22% for predicting no change", "least_change_taken_as_resolved": "4%"}, "mean coordination number": {"bar": "missed, with an error in a change of 13% (15% among films), against a bar of 10% and 69% for predicting no change", "least_change_taken_as_resolved": "17%"}}}, "density_g_per_cm3": {"mean": 4.721, "standard_error": 0.066, "cells": 6}, "youngs_modulus_gpa": {"mean": 50.874, "standard_error": 3.432, "cells": 5}, "refractive_index": {"mean": 1.979, "standard_error": 0.02, "cells": 4}, "static_dielectric_constant": {"mean": 14.46, "standard_error": 1.24, "cells": 4}, "tauc_gap_ev": {"mean": 3.835, "standard_error": 0.048, "cells": 4}, "mean_coordination": {"mean": 4.35, "standard_error": 0.047, "cells": 6}, "mean_bond_length_angstrom": {"mean": 1.926, "standard_error": 0.005, "cells": 6}, "formation_energy_ev_per_atom": {"mean": -1.983, "standard_error": 0.008, "cells": 6}, "reuss_lower_bound_on_youngs_modulus_gpa": 40.735, "neighbours": {"O": {"Si": {"number": 0.456, "median_distance_angstrom": 1.631}, "Te": {"number": 1.077, "median_distance_angstrom": 1.942}, "Zn": {"number": 0.131, "median_distance_angstrom": 1.991}, "Zr": {"number": 0.577, "median_distance_angstrom": 2.114}}, "Si": {"O": {"number": 4.023, "median_distance_angstrom": 1.631}}, "Te": {"O": {"number": 3.87, "median_distance_angstrom": 1.942}}, "Zn": {"O": {"number": 4.25, "median_distance_angstrom": 1.991}}, "Zr": {"O": {"number": 6.222, "median_distance_angstrom": 2.114}}}, "spectrum": {"note": "Near and below the gap it includes the defect states that so fast a quench leaves.", "photon_energy_ev": [2.8, 3.3, 3.8, 4.3, 4.8, 5.3, 5.8, 6.3, 6.8], "epsilon_2": [0.0, 0.0, 0.01, 0.223, 0.993, 1.777, 2.945, 3.727, 4.321]}, "notes_on_the_results": {"remarks": ["Cell 6 gave no elastic constants. They came out unstable, which this method's noise can cause.", "HSE06's highest filled and lowest empty levels at Γ, which may be a defect's, lie 3.81, 3.60, 4.00, 4.09 eV apart in the cells. It puts the six levels on each side of the gap 0.94 eV further apart, on average, than r²SCAN does.", "Tauc's line is fitted to the cells' mean r²SCAN spectrum of independent electrons, raised by that much, where α is 30,000 to 200,000 cm⁻¹. α first reaches 10,000 cm⁻¹ at 4.15 eV and 100,000 cm⁻¹ at 4.80 eV.", "The cells' own indices are 2.014, 1.943, 1.945, 2.014, and those cells' mean density is 4.744 g/cm³."]}, "run_times": ["melt and quench on the learned potential PET-MAD-S 1.6 (with VASP's single points, to correct its pressure), 6 runs (97 to 100 atoms): 4,126 to 6,686 s each on 4 vCPUs (AMD EPYC, Intel Xeon).", "r²SCAN+rVV10 relaxation in VASP, 6 runs (97 to 100 atoms): 839 to 2,145 s each on 16 vCPUs (AMD EPYC).", "r²SCAN response to a field in VASP, 4 runs (97 to 100 atoms): 1,372 to 2,965 s each on 16 vCPUs (AMD EPYC, Intel Xeon).", "r²SCAN+rVV10 force constants in VASP, 4 runs (97 to 100 atoms): 1,078 to 1,229 s each on 16 vCPUs (AMD EPYC, Intel Xeon).", "r²SCAN+rVV10 elastic constants in VASP, 5 runs (97 to 100 atoms): 2,184 to 2,516 s each on 16 vCPUs (AMD EPYC, Intel Xeon).", "HSE06 levels in VASP, 4 runs (97 to 100 atoms): 234 to 258 s each on 16 vCPUs (AMD EPYC).", "r²SCAN optical spectrum in VASP, 4 runs (97 to 100 atoms): 710 to 913 s each on 16 vCPUs (AMD EPYC, Intel Xeon).", "r²SCAN+rVV10 elastic constants in VASP, with no result: 1,677 s on 16 vCPUs (AMD EPYC)."]}